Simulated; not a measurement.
{"formula": "Nd2CuO4", "space_group": "I4/mmm", "property": "relaxed structure and ground state", "method": {"name": "BEEF-vdW", "program": "VASP 6.6.1", "in_general": "The crystal is relaxed with density functional theory in VASP, a plane-wave PAW code, using BEEF-vdW, a nonlocal van der Waals functional that was trained on molecules, solids and surfaces, with spin. DFT starts from a learned potential's guess (PET-MAD or PET-OMat) where that lies near the starting structure, and from the starting structure too where the guess goes far. A few collinear magnetic orders are tried wherever a moment survives, and the relaxation keeps the starting symmetry unless such an order lowers it. All this is at 0 K, for perfectly ordered crystals, without zero-point energy, spin–orbit coupling or a Hubbard U. VASP gives the energies, forces and stresses, and our own optimiser moves the atoms and the cell, with the stress corrected for the finite cutoff.", "caveats": ["Holding 4f in the core can leave false steps in formation energy against La and Lu, which keep it in the valence. We haven't measured them in BEEF-vdW. A frozen 4f shell overstates the lanthanides' contraction. In our r²SCAN tests against measured cells, insulators' volumes were typically 2% too large with Pr or Nd and 1 to 2% too small with Dy to Tm, against 0.5% too large with Y, La or Lu.", "The ground state's runs didn't search the filling of the open d or f shell, so a state of lower energy, perhaps with a gap, may have been missed.", "Our PAW files hold the 4f electrons of Nd in the core, as those of a trivalent ion, so its 4f moments and levels are left out unless a method treats that shell by name."]}, "notes": ["Nd is calculated as trivalent, with its 4f electrons held in the core, so their moment and levels are left out.", "Holding 4f in the core can leave false steps in formation energy against La and Lu, which keep it in the valence. We haven't measured them in BEEF-vdW. A frozen 4f shell overstates the lanthanides' contraction. In our r²SCAN tests against measured cells, insulators' volumes were typically 2% too large with Pr or Nd and 1 to 2% too small with Dy to Tm, against 0.5% too large with Y, La or Lu."], "values": {"volume_Å3_per_atom": 14.14, "density_g_per_cm3": 6.98, "formation_energy_eV_per_atom": -2.59, "band_gap_eV": 0.0, "magnetic_order_without_4f_moments": "ferromagnetic", "net_spin_moment_without_4f_moments_μB_per_formula_unit": 0.11, "largest_atomic_spin_moment_without_4f_moments_μB": 0.07}, "structure": {"cell": {"a": 4.001, "c": 12.372}, "sites": [["Nd", "4e", 0, 0, 0.35], ["Cu", "2a", 0, 0, 0], ["O", "4c", 0, 0.5, 0], ["O", "4d", 0, 0.5, 0.25]], "relaxed_in": "BEEF-vdW", "starting_structure": "a measured one from the Crystallography Open Database", "before_relaxation": {"space_group": "I4/mmm", "cell": {"a": 3.949, "c": 12.187}, "sites": [["Nd", "4e", 0, 0, 0.3511], ["Cu", "2a", 0, 0, 0], ["O", "4c", 0, 0.5, 0], ["O", "4d", 0, 0.5, 0.25]]}}, "measured": ["Measured at 293 K: a = 3.949 Å and c = 12.187 Å (Makarova et al., Acta Crystallographica B, 1996; COD 2101454). The relaxed volume is 4.2% larger. In the measured cell, the relaxed fractional coordinates put every atom within 0.02 Å of its measured place."], "notes_on_the_results": {"notes": ["Relaxed Nd₂CuO₄: space group I4/mmm, 7 atoms in the primitive cell, 14.14 Å³ per atom, 6.98 g/cm³", "Neighbours: Nd has 8 O (4 at 2.35 and 4 at 2.73 Å) [NdO₈ cube]. Cu has 4 O at 2.00 Å [CuO₄ square]. O1 has 2 Cu at 2.00 Å (180° apart) and 4 Nd at 2.73 Å. O2 has 4 Nd at 2.35 Å. The shortest Nd–Cu distance is 3.38 Å and Nd–Nd 3.71 Å.", "Formation energy: −2.590 eV per atom, from double hcp Nd (space group P6_3/mmc), fcc Cu (space group Fm-3m) and O₂ molecules.", "Magnetism: undecided, since the lowest states are too close to rank with confidence. The results here are for one of them, which is ferromagnetic, with a net moment of 0.11 μB per formula unit (μ₀M = 0.012 T). The pairs that O bridges at over 140° are Cu–O–Cu at 4.00 Å (180°). The moments within atomic spheres, whose radii are about 0.4 of each atom's shortest bond and so grow with it, are Cu 0.07 μB. Nd's 4f moment is left out, since its 4f electrons are held in the core.", "No state is clearly lower than this one, of those found from five collinear starts. On the structure relaxed from parallel spins, rougher runs with fewer k-points give the states these energies in meV per Cu, by the share of Cu–Cu pairs that are opposed: all at 4.00 Å (0.2 μB on Cu), −14.0; parallel (0.2 μB on Cu), −11.6; no moments, 0. With the full k-points, and relaxed only where that promised a gain, the best other state lies 0.3 meV per Cu lower. That is within these runs' error, and here parallel spins are shown.", "Band gap (BEEF-vdW): none, so it is a metal. The density of states at the Fermi level, averaged over about 0.1 eV, is 0.11 per eV per atom. Its spin polarisation is 6%, in favour of the minority spin."]}, "run_times": {"this_calculation": ["VASP, BEEF-vdW single point, 16 runs: from 18 s (7 atoms, 147 k-points, light settings) to 20 min (14 atoms, 256 k-points, spin-polarised) on 16 vCPUs, summing to 52 min.", "The learned potential PET-OMat, finite-difference Hessian to precondition DFT's relaxation (7 atoms): 8 s on 4 vCPUs (Intel Xeon).", "VASP, BEEF-vdW relaxation (7 atoms, 243 k-points, 3 steps): 64 s on 16 vCPUs (AMD EPYC).", "VASP, BEEF-vdW single point with band energies (7 atoms, 512 k-points, bands at 127 k-points, spin-polarised): 2.7 min on 16 vCPUs (AMD EPYC).", "Together these used 15 vCPU-hours."]}}